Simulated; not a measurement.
{"formula": "La5Mg3", "space_group": "Cmmm", "property": "orbital make-up of the electronic states", "method": {"name": "r²SCAN, with Löwdin's projections of the states", "program": "our DFT code", "known_error": "In our tests on 61 crystals, our DFT code and VASP agreed within 0.05 eV on a centre and 1 point on a share nine times in ten, but another choice of orbitals often changes a share by 10 to 60% of itself, and typically moves a centre by 0.1 eV, or by 0.3 for an early metal's d and 0.7 for a metal's p."}, "notes": ["Our DFT code projects the states on free atoms' orbitals, made orthogonal by Löwdin's method, and our own script averages over energy, so counts and shares are approximate.", "A shell's centre is the mean energy of the middle 80% of its filled states, over all its element's atoms, and its marks are the means around their 10% and 90% points. Its count includes its share of the bonds, so a formally empty shell has one too.", "Energies are from the Fermi level, and states are counted down to −12 eV, or −17 for La 5d. A shell may have gaps between its marks, so its centre is a mean and needn't be a level. Weight in a distant band can pull a mark far out, and the centre too.", "Densities of states are of both spins, and are converged to about 5%, except beside narrow peaks and in dips. Those at the Fermi level are averaged over about 0.1 eV, so beside a steep edge they take in its tail.", "The rest of the states lies in shells that aren't named, such as most elements' outer s, or in no orbital, as between the atoms. Most metals' empty p shells aren't projected on, so their neighbours' counts and shares take in part of that weight.", "The d shell of La is wide enough to take in part of the neighbours' states, so its weight in the filled states and at the Fermi level can be too high.", "The f shell of La is empty in the free atom, so its count is mixed in from other states, and its weight in the filled states and at the Fermi level depends much on the projection."], "caution": "The crystal's structure or ground state is in some doubt; see the notes after the results.", "structure": {"cell": {"a": 8.46, "b": 11.155, "c": 5.638}, "sites": [["La", "2a", 0, 0, 0], ["La", "4e", 0.25, 0.25, 0], ["La", "4h", 0.2787, 0, 0.5], ["Mg", "2b", 0.5, 0, 0], ["Mg", "4j", 0, 0.2339, 0.5]], "relaxed_in": "r²SCAN", "starting_structure": "a calculated one from the Alexandria database"}, "values": {"filled_shells": {"La 5d": {"electrons_per_atom": 2.6, "centre_eV": -1.0, "lower_mark_eV": -2.6, "upper_mark_eV": -0.2}, "La 4f": {"electrons_per_atom": 0.1, "centre_eV": -0.59, "lower_mark_eV": -1.8, "upper_mark_eV": -0.1}}, "states_at_the_fermi_level_per_eV_per_atom": 1.24, "mean_states_per_eV_per_atom_in_ranges_from_the_fermi_level": {"−1.5 to 0 eV": 1.08, "−0.3 to 0 eV": 1.16, "0 to 0.3 eV": 1.4, "0 to 1.5 eV": 1.37}, "shares_at_the_fermi_level_percent": {"La 5d": 77, "La 4f": 7, "the rest": 16}, "states_at_the_fermi_level_per_eV_per_atom_of_its_element": {"La 5d": 1.53, "La 4f": 0.14}}, "ground_state": {"method": "r²SCAN", "program": "our DFT code", "energy_above_hull_meV_per_atom": 63, "magnetic_order": "ferromagnetic", "kind_of_order_is_decided_in_this_method": false}, "notes_on_the_results": {"notes": ["Within 1.5 eV of the Fermi level the density of states, per eV and atom and averaged over about 0.1 eV, is highest (2.15) at the upper end of that range. Within 1.5 eV of the Fermi level it is lowest (0.66) at the lower end of that range.", "The remaining notes are on the crystal's structure and ground state.", "Another structure of this formula, one from Alexandria in space group P4/mmm, lies 54 meV per atom below the crystal.", "The magnetic order is undecided, since the lowest states are too close to rank with confidence. DFT often gives a metal weak moments that the real one lacks, so this one's may not be real."]}, "run_times": {"this_property": ["Our DFT code, r²SCAN single point with density of states, 2 runs (8 atoms, 252 k-points, 1,200-point k-mesh for the density of states, spin-polarised): 83 s to 2.1 min each on 16 vCPUs (Intel Xeon)."]}}